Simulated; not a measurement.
{"formula": "Ag2HgSiTe4", "space_group": "I-42m", "property": "Bader charges", "method": {"name": "r²SCAN+rVV10, with Bader's analysis of the density", "program": "our DFT code", "known_error": "In our tests on over 100 crystals, our DFT code's and VASP's mean charges of an element differed by 0.01 e in the median, and by about 0.3 e at most, in perchlorates, where our DFT code's match a calculation with all the electrons."}, "notes": ["A Bader charge is not an oxidation state: in a salt it's usually smaller, and in an alloy it also counts how the atoms share the space.", "Our own script averages the atoms' charges, and gives any maximum of the density on a bond between two like atoms of a non-metal or metalloid to those atoms.", "The values leave out spin–orbit coupling.", "The remaining notes are on the crystal's structure and ground state.", "r²SCAN+rVV10 puts Cu's and Ag's filled d levels too high, so such a compound's gap is typically 0.6 to 1.1 eV too narrow, and can close.", "With spin–orbit coupling a gap in r²SCAN+rVV10 is usually too narrow, so it needn't be nearer the real one than the gap without."], "values": {"mean_charges_e": {"Ag": 0.13, "Hg": 0.2, "Si": 0.89, "Te": -0.34}, "mean_basin_volumes_Å3": {"Ag": 24.9, "Hg": 29.9, "Si": 16.9, "Te": 37.9}}, "structure": {"cell": {"a": 6.281, "c": 12.567}, "sites": [["Ag", "4d", 0, 0.5, 0.25], ["Hg", "2a", 0, 0, 0], ["Si", "2b", 0, 0, 0.5], ["Te", "8i", 0.227, 0.227, 0.3779]], "relaxed_in": "r²SCAN+rVV10", "starting_structure": "a calculated one, made by putting other elements into a structure from the Materials Project or the Crystallography Open Database and relaxing it with the learned potential PET-OMat"}, "ground_state": {"method": "r²SCAN+rVV10", "program": "our DFT code", "energy_above_hull_meV_per_atom": 15, "magnetic_order": "none"}, "run_times": {"this_property": ["Our DFT code, r²SCAN+rVV10 single point with Bader charges (8 atoms, 147 k-points): 23 s on 4 vCPUs (AMD EPYC)."]}}